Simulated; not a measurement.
{"formula": "NaMgVCl6", "space_group": "P-31c", "property": "magnetic ordering temperature, exchange couplings and magnons", "method": {"name": "r²SCAN+U (U = 1 eV on V) fit to collinear orders' energies, with a classical Monte Carlo", "program": "The DFT code and UppASD 6.0.2", "known_error": "On oxides and fluorides with a U it was mostly too low, and came within a quarter of the measured ordering temperature for 7 of 9 in our first test but only 1 of 11 in a second, where it gave 0.1 to 2 times the measured one, and it was far too high for a ferromagnetic iodide."}, "notes": ["These values belong to the calculated collinear order, which may well not be the real one, and another order would have others.", "The couplings are from the energies of collinear orders, with the relaxed crystal held. 9 runs were made, in cells of up to 36 atoms. The k-meshes have 12 to 32 points.", "The model leaves out anisotropy, which can hold a collinear order against a small gain.", "The Curie–Weiss temperature is much rougher than an ordering temperature, and can have the wrong sign where couplings compete.", "A coupling's neighbours are the number of such pairs that an atom of its first site has, on average.", "With the same couplings, quantum spins S would have mean-field and Curie–Weiss temperatures (S + 1)/S times as large as these classical ones.", "With a U the couplings and magnons may still be too strong. Classical spins order too low, which can hide that in the temperature.", "The remaining notes are on the crystal's structure and ground state.", "In our tests on five chlorides and bromides, the gap in r²SCAN with a U was up to 1.5 eV too narrow.", "r²SCAN+U can choose the wrong magnetic order, or give one to a crystal that really has none."], "caution": "Some of these results are doubtful; see the notes after them.", "values": {"curie_temperature_K": null, "mean_field_temperature_K": null, "curie_weiss_temperature_K": 0.42, "model_keeps_the_order": false, "magnon_bandwidth_meV": null, "mean_spins_with_what_they_induce_μB": {"V": 2.0}, "chief_couplings": [{"pair": "V–V", "distance_Å": 6.32, "neighbours": 6, "J_meV": -0.04}, {"pair": "V–V", "distance_Å": 7.09, "neighbours": 6, "J_meV": 0.05}]}, "structure": {"cell": {"a": 6.315, "c": 12.161}, "sites": [["Na", "2b", 0, 0, 0], ["Mg", "2c", "1/3", "2/3", 0.25], ["V", "2d", "2/3", "1/3", 0.25], ["Cl", "12i", 0.012, 0.3639, 0.6377]], "relaxed_in": "r²SCAN+U (U = 1 eV on V)", "starting_structure": "a calculated one from the Alexandria database"}, "ground_state": {"method": "r²SCAN+U", "program": "dft", "energy_above_hull_meV_per_atom": 0, "magnetic_order": "ferromagnetic", "kind_of_order_is_decided_in_this_method": false}, "notes_on_the_results": {"notes": ["They are fitted to E = −Σ J e·e over pairs of unit vectors, so a positive J favours parallel spins. There are 2 couplings, out to 7.1 Å, which take in those of longer bonds. The fit misses the energies by 0.00 meV per spin, where those energies span 0.35 meV per spin.", "All of one atom's couplings add up to: V +0.11 meV.", "Cooled in UppASD, the model ends in a spiral or canted state, 0.04 meV per spin below this order. That gain is 41.7% of the cooled state's energy. In that state the V–V pairs at 6.32 Å that are parallel in this order have a mean cosine of −0.10, and the V–V pairs at 7.09 Å that are parallel in this order have a mean cosine of +0.51.", "In a classical Monte Carlo (UppASD) the cooled state orders at 0.22 K, against 0.72 K in mean field. Since that state isn't the collinear order that was calculated, neither of its temperatures is given as a value. In one direction its order has next to no stiffness, since its layers or chains are hardly coupled or since couplings cancel, and a lone layer or chain of such spins never quite orders. So the Monte Carlo's figure is only an estimate: the temperature at which the order spreads across the finite sample that was simulated, or across one of its layers. Whether and where the real crystal orders would depend on its anisotropy and on quantum fluctuations, which are left out.", "The remaining notes are on the crystal's structure and ground state.", "The magnetic order is undecided, since the lowest states are too close to rank with confidence.", "The gap depends on the order: in r²SCAN+U and on the same k-points, another state, with opposed spins and no net moment, has a gap that is 0.17 eV wider."]}, "run_times": {"this_property": ["r²SCAN+U single point, 2 runs (18 atoms, 32 k-points, spin-polarised): 20 to 37 s each on 4 vCPUs (Intel Xeon).", "r²SCAN+U single point, 7 runs (36 atoms, spin-polarised): from 13 s (16 k-points) to 30 s (12 k-points) on 16 vCPUs (Intel Xeon), summing to 2.5 min.", "UppASD, classical Heisenberg Monte Carlo temperature scan with the model's ground state (2 spins and 12 couplings per cell, supercells of some thousands of spins): 48 s on 16 vCPUs (AMD EPYC).", "Together these used 56 vCPU-minutes."]}}